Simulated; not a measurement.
{"formula": "Ba2Au3ZnBi4", "space_group": "P-4m2", "property": "Bader charges", "method": {"name": "r²SCAN+rVV10, with Bader's analysis of the density", "program": "our DFT code", "known_error": "In our tests on over 100 crystals, our DFT code's and VASP's mean charges of an element differed by 0.01 e in the median, and by about 0.3 e at most, in perchlorates, where our DFT code's match a calculation with all the electrons."}, "notes": ["Sites are numbered by element in the order of the structure's list, and are given only where an element's atoms differ by 0.05 e or more.", "A Bader charge is not an oxidation state: in a salt it's usually smaller, and in an alloy it also counts how the atoms share the space.", "Our own script averages the atoms' charges, and gives any maximum of the density on a bond between two like atoms of a non-metal or metalloid to those atoms.", "Electrons between the atoms, as in an electride, count as an atom's unless the density has a maximum there.", "The values leave out spin–orbit coupling."], "structure": {"cell": {"a": 5.013, "c": 11.327}, "sites": [["Ba", "2g", 0, 0.5, 0.2371], ["Au", "1a", 0, 0, 0], ["Au", "2g", 0, 0.5, 0.6318], ["Zn", "1b", 0.5, 0.5, 0], ["Bi", "1c", 0.5, 0.5, 0.5], ["Bi", "1d", 0, 0, 0.5], ["Bi", "2g", 0, 0.5, 0.8768]], "relaxed_in": "r²SCAN+rVV10", "starting_structure": "a calculated one from the Alexandria database"}, "values": {"mean_charges_e": {"Ba": 1.34, "Au": -0.81, "Zn": 0.07, "Bi": -0.08}, "charges_of_unlike_sites_e": {"Au1": -0.77, "Au2": -0.83, "Bi1": 0.08, "Bi2": 0.09, "Bi3": -0.24}, "mean_basin_volumes_Å3": {"Ba": 28.8, "Au": 28.3, "Zn": 19.8, "Bi": 30.6}}, "ground_state": {"method": "r²SCAN+rVV10", "program": "our DFT code", "energy_above_hull_meV_per_atom": 64, "magnetic_order": "none"}, "notes_on_the_results": {"notes": ["The remaining notes are on the crystal's structure and ground state.", "Spin–orbit coupling takes the ground state's density of states at the Fermi level from 0.21 to 0.27 per eV per atom."]}, "run_times": {"this_property": ["Our DFT code, r²SCAN+rVV10 single point with Bader charges (10 atoms, 294 k-points): 57 s on 4 vCPUs (AMD EPYC)."]}}